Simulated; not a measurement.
{"formula": "ScRuRhGe", "space_group": "F-43m", "property": "orbital make-up of the electronic states", "method": {"name": "r²SCAN, with Löwdin's projections of the states", "program": "our DFT code", "known_error": "In our tests on 61 crystals, our DFT code and VASP agreed within 0.05 eV on a centre and 1 point on a share nine times in ten, but another choice of orbitals often changes a share by 10 to 60% of itself, and typically moves a centre by 0.1 eV, or by 0.3 for an early metal's d and 0.7 for a metal's p."}, "notes": ["Our DFT code projects the states on free atoms' orbitals, made orthogonal by Löwdin's method, and our own script averages over energy, so counts and shares are approximate.", "A shell's centre is the mean energy of the middle 80% of its filled states, over all its element's atoms, and its marks are the means around their 10% and 90% points. Its count includes its share of the bonds, so a formally empty shell has one too.", "Energies are from the Fermi level, and states are counted down to −12 eV, or −17 for Sc 3d, Ge 4s and Ge 4p. A shell may have gaps between its marks, so its centre is a mean and needn't be a level. Weight in a distant band can pull a mark far out, and the centre too.", "Densities of states are of both spins, and are converged to about 5%, except beside narrow peaks and in dips. Those at the Fermi level are averaged over about 0.1 eV, so beside a steep edge they take in its tail.", "The rest of the states lies in shells that aren't named, such as most elements' outer s, or in no orbital, as between the atoms. Most metals' empty p shells aren't projected on, so their neighbours' counts and shares take in part of that weight.", "The d shell of Sc is wide enough to take in part of the neighbours' states, so its weight in the filled states and at the Fermi level can be too high."], "values": {"filled_shells": {"Sc 3d": {"electrons_per_atom": 1.9, "centre_eV": -3.11, "lower_mark_eV": -6.4, "upper_mark_eV": -1.1}, "Ru 4d": {"electrons_per_atom": 7.6, "centre_eV": -2.68, "lower_mark_eV": -5.1, "upper_mark_eV": -1.4}, "Rh 4d": {"electrons_per_atom": 8.4, "centre_eV": -3.45, "lower_mark_eV": -5.3, "upper_mark_eV": -1.9}, "Ge 4s": {"electrons_per_atom": 1.3, "centre_eV": -10.11, "lower_mark_eV": -10.8, "upper_mark_eV": -5.0}, "Ge 4p": {"electrons_per_atom": 2.8, "centre_eV": -4.65, "lower_mark_eV": -6.1, "upper_mark_eV": -1.9}}, "states_at_the_fermi_level_per_eV_per_atom": 0.1, "mean_states_per_eV_per_atom_in_ranges_from_the_fermi_level": {"−1.5 to 0 eV": 0.35, "−0.3 to 0 eV": 0.045, "0 to 0.3 eV": 0.21, "0 to 1.5 eV": 0.6}, "shares_at_the_fermi_level_percent": {"Ru 4d": 48, "Rh 4d": 31, "Sc 3d": 12, "Ge 4p": 7, "the rest": 3}, "states_at_the_fermi_level_per_eV_per_atom_of_its_element": {"Sc 3d": 0.047, "Ru 4d": 0.2, "Rh 4d": 0.13, "Ge 4s": 0.001, "Ge 4p": 0.028}}, "structure": {"cell": {"a": 6.161}, "sites": [["Sc", "4a", 0, 0, 0], ["Ru", "4c", 0.25, 0.25, 0.25], ["Rh", "4d", 0.75, 0.75, 0.75], ["Ge", "4b", 0.5, 0.5, 0.5]], "relaxed_in": "r²SCAN", "starting_structure": "a calculated one from the Alexandria database"}, "ground_state": {"method": "r²SCAN", "program": "our DFT code", "energy_above_hull_meV_per_atom": 0, "magnetic_order": "none"}, "notes_on_the_results": {"notes": ["Within 1.5 eV of the Fermi level the density of states, per eV and atom and averaged over about 0.1 eV, is highest (1.29) at the lower end of that range. Within 1.5 eV of the Fermi level it is lowest (0.037) at −0.15 eV."]}, "run_times": {"this_property": ["Our DFT code, r²SCAN single point with density of states (4 atoms, 10×10×10 k-mesh, 18×18×18 k-mesh for the density of states): 16 s on 4 vCPUs (AMD EPYC)."]}}